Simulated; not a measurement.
{"formula": "HfZrCTe", "space_group": "P-6m2", "property": "plasma frequency and Fermi velocity", "method": {"name": "r²SCAN", "program": "The DFT code and BoltzTraP2 26.3.1", "known_error": "In our tests on 28 metals, its plasma frequencies missed the measured ones by 13% in the median and were mostly too high, most of all in the magnets Fe and FeSn, at 1.7 and 2.6 times the measured."}, "notes": ["BoltzTraP2 interpolated the bands from 280 irreducible k-points. The sums over the Fermi surface are at 300 K, without spin–orbit coupling. The plasma frequency is Drude's, unscreened. All electrons are taken to have one mean free path λ, which isn't calculated. Correlations that make electrons heavier are left out."], "values": {"plasma_frequency_eV": 3.3, "rms_fermi_velocity_1e5_m_per_s": 6.3, "resistivity_times_mean_free_path_1e-16_ohm_m2": 29.3, "lowest_plasma_frequency_eV": 2.69, "highest_plasma_frequency_eV": 3.57, "resistivity_times_mean_free_path_along_best_axis_1e-16_ohm_m2": 24.7, "resistivity_times_mean_free_path_along_worst_axis_1e-16_ohm_m2": 46.8}, "structure": {"cell": {"a": 3.541, "c": 13.187}, "sites": [["Hf", "2g", 0, 0, 0.3388], ["Zr", "2h", "1/3", "2/3", 0.1628], ["C", "2i", "2/3", "1/3", 0.2552], ["Te", "1a", 0, 0, 0], ["Te", "1d", "1/3", "2/3", 0.5]], "relaxed_in": "r²SCAN", "starting_structure": "a calculated one from the Open Quantum Materials Database"}, "ground_state": {"method": "r²SCAN", "program": "dft", "energy_above_hull_meV_per_atom": 65, "magnetic_order": "none"}, "notes_on_the_results": {"notes": ["The plasma frequency is 3.57 eV in the ab plane and 2.69 along c, with a root mean square of 3.30. On their own k-mesh, these sums have 0.19 states per eV and atom at the Fermi level.", "The resistivity times λ is 24.7 × 10⁻¹⁶ Ω m² in the ab plane and 46.8 along c, with a harmonic mean of 29.3."]}, "run_times": {"this_property": ["r²SCAN single point with band energies, 2 runs (8 atoms, 363 k-points): 30 s (bands at 63 k-points) and 41 s (bands at 120 k-points) on 4 vCPUs (Intel Xeon).", "r²SCAN single point with band energies, 3 runs (8 atoms, 363 k-points): from 8 s (bands at 280 k-points) to 28 s (bands at 320 k-points) on 16 vCPUs, summing to 52 s.", "BoltzTraP2, band interpolation and Boltzmann transport, 3 runs (8 atoms): from 10 s (9 bands, 63 irreducible k-points) to 15 s (7 bands, 280 irreducible k-points) on 4 vCPUs (Intel Xeon), summing to 37 s.", "Together these used 21 vCPU-minutes."]}}